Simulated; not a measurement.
{"formula": "C8H5LiO4", "space_group": "P2_1/c", "property": "spin–orbit splittings at the band edges", "method": {"name": "r²SCAN with spin–orbit coupling", "program": "dft", "known_error": "In our tests on 11 semiconductors with no atom heavier than tellurium, r²SCAN's split-off energies were typically 5% under the measured ones (in Carrier and Wei, arXiv:cond-mat/0403409), while its gaps are usually too narrow, and its spin splittings have had only one test against measurement (Sakano et al., arXiv:1205.3005)."}, "notes": ["The bands, and so the gap, were made self-consistent with spin–orbit coupling, with no atom moved.", "The crystal has an inversion, which with time reversal keeps every level twofold, so no band's spins are split.", "Coordinates of k are in the reciprocal axes of the conventional cell.", "The remaining notes are on the crystal's structure and ground state.", "The gap in r²SCAN+rVV10 is typically 20 to 30% too narrow, by our tests."], "caution": "The crystal's structure or ground state is in some doubt; see the notes after the results.", "values": {"r²SCAN_gap_without_the_coupling_eV": 3.5, "r²SCAN_gap_with_the_coupling_eV": 3.5, "valence_top_at": "near k = (0.48, 0, −0.12)", "conduction_bottom_at": "near k = (0.13, 0, −0.37)", "valence_spin_splitting_meV": 0, "valence_spin_splitting_coefficient_α_eV_Å": 0, "conduction_spin_splitting_meV": 0, "conduction_spin_splitting_coefficient_α_eV_Å": 0}, "structure": {"cell": {"a": 5.036, "b": 15.908, "c": 8.291, "beta": 88.6}, "sites": [["Li", "4e", 0.1996, 0.052, 0.0421], ["H", "4e", 0.0499, 0.1876, 0.1451], ["H", "4e", 0.0837, 0.5521, 0.9477], ["H", "4e", 0.1574, 0.1636, 0.694], ["H", "4e", 0.4213, 0.0397, 0.7504], ["H", "4e", 0.4336, 0.2383, 0.3265], ["C", "4e", -0.0019, 0.68, 0.8885], ["C", "4e", 0.0598, 0.7362, 0.4158], ["C", "4e", 0.1349, 0.6173, 0.9673], ["C", "4e", 0.2664, 0.7146, 0.5172], ["C", "4e", 0.3295, 0.6245, 0.5486], ["C", "4e", 0.3382, 0.6382, 0.0719], ["C", "4e", 0.4084, 0.7221, 0.093], ["C", "4e", 0.4655, 0.5731, 0.1709], ["O", "4e", 0.1631, 0.5692, 0.5113], ["O", "4e", 0.3446, 0.0878, 0.2428], ["O", "4e", 0.351, 0.4989, 0.1643], ["O", "4e", 0.4489, 0.1074, 0.8892]], "relaxed_in": "r²SCAN+rVV10", "starting_structure": "a measured one from the Crystallography Open Database"}, "ground_state": {"method": "r²SCAN+rVV10", "program": "dft", "energy_above_hull_meV_per_atom": 156, "magnetic_order": "none"}, "notes_on_the_results": {"notes": ["Without the coupling, neither edge is a threefold level that lies clear of the other bands, so no split-off energy is given.", "The remaining notes are on the crystal's structure and ground state.", "Its volume ends 5% smaller than in the measured structure from which it began."]}, "run_times": {"this_property": ["r²SCAN single point, 2 runs (72 atoms): 10 s (16 k-points) and 17 s (64 k-points) on 16 vCPUs (AMD EPYC).", "r²SCAN single point with band energies, 3 runs (72 atoms, 16 k-points): from 23 s (bands at 47 k-points) to 26 s (bands at 45 k-points) on 16 vCPUs (AMD EPYC), summing to 74 s.", "r²SCAN+SOC single point with band energies (72 atoms, 16 k-points, with a search for the band edges over many further k-points): 28 s on 16 vCPUs (AMD EPYC).", "Together these used 34 vCPU-minutes."]}}